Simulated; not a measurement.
{"material": "amorphous SiO₂/largely crystalline HfO₂ with an oxide layer of 75% Dy and 25% Zr", "family": "dipole layers between amorphous silica and largely crystalline hafnia", "design": {"dopant": "Dy", "codopant": "Zr", "share": 25}, "added_cations_1e14_per_cm2": {"Dy": 5.44, "Zr": 1.81}, "method": "Learned potentials made this structure. NEP89 quenched the two films, and PET-MAD relaxed them, and then, with every mass set to 25 u, melted the middle of the stack at 5000 K, held it at 3200 K for 4.5 ps, cooled it to 1400 K in 9 ps and then to 100 K, and relaxed it. r²SCAN in our DFT code at 500 eV (PAW, Γ point, dipole correction) then relaxed it for up to 12 steps, towards 0.12 eV/Å. Atoms tagged 0 stayed where the potentials put them, and those tagged 2 moved as one body. The undoped stacks' and crystalline oxides' values were calculated beforehand in our DFT code, with the same PAW files. A threshold shift is the vacuum step of a blank, which is the same stack with a layer of HfO₂, less this stack's. The learned potential is poor for open 4f shells, so it melted Y in place of Dy, and only the DFT relaxation tells the two apart. There Dy is trivalent, with its 4f electrons held in the core, so their levels are left out of the gap.", "check_against_measurements": "This method missed its check: for six elements, differences between mean shifts were 0.32 V off, where 0.25 was allowed and predicting no change gives 0.44. That supports a large change's direction, and not its size. The other quantities are unchecked. Measured with Dy alone, in other stacks: about −0.25 V from a 1 nm cap, of which an unknown share reached the interface (Van Elshocht et al., Journal of Vacuum Science and Technology B 27, 209, 2009). No measured shift was compared for Zr.", "limits": "There is no silicon channel, gate metal or fixed charge, and the layer was put at the interface by hand. The potentials have no explicit long-range electrostatics. PET-MAD's energies favour large dipoles more than r²SCAN's do, so it probably exaggerates differences between layers. The slab's free faces can set its gap. The melt's height is fixed by an assumed volume for each oxide, which the added thickness mostly repeats.", "note": "This is one small glass. Its step scatters from glass to glass by 0.6 to 1.2 V, depending on the layer, so only the mean of many is a prediction. A state's shares are as our DFT code divides it among the atoms, and another division would give other shares.", "caution": "Some of these results are doubtful; see the notes after them.", "zero_of_the_shifts": "The blank only adds HfO₂ to HfO₂, which should shift nothing, yet its vacuum step lies 0.26 ± 0.05 V from that of the stack with no layer, for an unknown cause. So the zero of these shifts is unsure by about that much, and those from the blank were mostly more negative than the measured ones.", "threshold_shift_of_all_cells_V": {"mean": -0.361, "standard_error": 0.074, "cells": 127, "mean_from_the_stack_with_no_layer": -0.1}, "r2SCAN": {"vacuum_step_hafnia_less_silica_eV": -1.809, "slab_gap_eV": 4.316, "highest_filled_state_shares": {"O": 0.94, "Si": 0.01, "Hf": 0.01, "Dy": 0.03, "Zr": 0.0}, "lowest_empty_state_shares": {"O": 0.49, "Si": 0.0, "Hf": 0.47, "Dy": 0.02, "Zr": 0.01}, "threshold_shift_V": -0.135, "largest_force_left_eV_per_angstrom": 0.099, "dopants": {"Dy": {"effective_coordination_number": 5.27, "oxygen_bond_angstrom": 2.259, "share_of_its_oxygens_on_Si": 0.38, "share_of_its_oxygens_on_Hf": 0.54}, "Zr": {"effective_coordination_number": 4.07, "oxygen_bond_angstrom": 2.009, "share_of_its_oxygens_on_Si": 0.44, "share_of_its_oxygens_on_Hf": 0.44}}, "Si_O_Si_bridges": 43, "oxygens_on_one_Si": 10, "O_O_bonds": 0}, "structure_from_the_learned_potentials": {"cell_angstrom": [10.5, 10.5, 29.0], "elements": "O O O O O Si Si O Si Si Si Si O O O O O O Si O O O Si O Si Si O Si Si O O O O O O Si O O O O Si O O O O Si Si Si O O O Si Si Si O O O O O O O Si O O O Si O O Si Si O O Hf Hf O Hf Hf O Hf O O O O O Hf O O O O Hf O O Hf Hf Hf Hf Hf O Hf O O Hf Hf O O O O O O O O Hf O O Hf O Hf O O O O O Hf O O Hf O O O O O Hf O O O O Hf O Hf O O O Hf O Dy O O O O O Zr Dy O O Dy Dy Dy O O Zr O O Dy O O", "tags": "111000101010110100111100010011000101110011101011010100111101110001110000212121122211121111122121111122212111222222222221211111122122211121121222111111111111111111111", "positions_angstrom": [[7.26, 0.697, 9.588], [1.33, 7.696, 9.736], [9.758, 6.296, 13.731], [3.056, 2.138, 5.207], [9.836, 2.84, 7.5], [6.588, 8.017, 8.457], [9.745, 6.958, 12.258], [6.633, 6.939, 7.253], [2.791, 8.235, 9.29], [5.746, 5.693, 6.765], [4.743, 5.642, 13.031], [9.728, 3.36, 5.946], [9.261, 9.859, 10.543], [7.131, 2.405, 11.722], [7.892, 8.933, 8.302], [1.05, 0.235, 11.596], [4.562, 0.267, 6.375], [6.863, 2.815, 7.44], [6.726, 7.189, 11.416], [2.139, 2.71, 11.507], [5.285, 0.628, 11.386], [6.601, 7.163, 9.828], [1.737, 2.535, 6.041], [1.404, 1.349, 7.117], [3.181, 6.99, 6.62], [0.866, 6.135, 9.945], [0.522, 5.616, 8.449], [4.098, 9.515, 7.241], [10.224, 9.828, 11.896], [1.321, 8.683, 15.251], [2.936, 9.624, 8.393], [5.341, 8.984, 8.13], [10.031, 4.957, 6.071], [10.092, 2.41, 11.996], [1.696, 6.51, 6.219], [0.807, 1.82, 11.175], [3.562, 8.412, 10.728], [5.67, 9.972, 16.195], [3.284, 7.019, 8.255], [5.412, 4.876, 8.126], [5.255, 0.458, 12.999], [0.577, 1.794, 9.572], [6.12, 5.852, 12.159], [1.871, 3.975, 6.809], [3.84, 4.459, 12.446], [6.883, 3.196, 5.845], [1.373, 4.174, 15.047], [2.264, 4.229, 12.037], [3.531, 8.483, 6.118], [1.459, 4.499, 13.424], [0.426, 2.668, 5.085], [4.269, 8.434, 12.173], [5.512, 3.273, 8.24], [0.095, 1.511, 8.073], [10.076, 6.084, 10.93], [1.272, 5.52, 15.981], [1.956, 5.262, 10.803], [7.793, 3.542, 14.736], [6.562, 4.777, 5.716], [4.123, 9.692, 13.231], [9.597, 10.364, 13.308], [8.483, 10.229, 9.132], [9.449, 0.382, 7.975], [4.343, 6.039, 6.04], [8.344, 2.953, 5.238], [6.35, 1.618, 10.601], [5.508, 2.694, 9.722], [5.866, 8.434, 11.934], [0.892, 5.282, 6.911], [4.426, 1.811, 5.998], [4.299, 2.592, 7.421], [5.72, 2.302, 5.15], [7.348, 1.773, 23.485], [0.347, 2.783, 19.696], [2.095, 0.629, 23.904], [0.589, 8.127, 19.815], [3.847, 1.78, 23.484], [5.444, 9.463, 20.214], [9.214, 0.062, 18.472], [2.092, 5.883, 23.912], [0.344, 3.033, 21.906], [9.095, 8.322, 23.854], [7.46, 6.781, 18.596], [10.488, 6.775, 18.339], [3.91, 2.732, 19.751], [5.6, 0.629, 23.908], [0.168, 3.075, 15.297], [3.948, 1.23, 18.33], [0.262, 1.348, 17.912], [7.516, 2.827, 19.768], [0.49, 9.438, 18.365], [0.342, 5.558, 22.098], [3.843, 7.033, 23.482], [2.121, 0.272, 18.358], [9.096, 9.69, 22.375], [5.635, 5.491, 18.773], [7.085, 8.368, 19.805], [5.65, 4.194, 20.319], [8.989, 5.427, 18.395], [7.275, 9.786, 18.328], [9.093, 5.881, 23.915], [0.344, 1.776, 23.485], [5.596, 9.694, 22.379], [5.856, 1.751, 19.708], [5.595, 5.885, 23.911], [2.17, 9.462, 20.253], [9.175, 1.561, 20.036], [2.05, 1.68, 19.858], [7.347, 0.308, 22.087], [5.594, 3.071, 23.859], [9.096, 3.068, 23.867], [2.094, 9.696, 22.376], [2.092, 8.324, 23.848], [0.344, 8.284, 21.895], [7.346, 7.03, 23.484], [0.344, 0.311, 22.089], [9.094, 4.44, 22.392], [7.354, 3.03, 21.906], [5.591, 8.325, 23.854], [5.66, 2.326, 16.489], [3.846, 8.285, 21.896], [4.058, 4.102, 18.315], [8.885, 3.023, 16.354], [4.129, 6.65, 18.042], [10.277, 3.852, 18.023], [5.862, 0.826, 17.806], [2.813, 3.511, 15.478], [7.35, 8.28, 21.898], [3.844, 5.557, 22.099], [2.319, 0.431, 16.288], [3.848, 0.311, 22.092], [5.595, 4.445, 22.39], [2.097, 3.07, 23.859], [9.308, 9.476, 16.476], [9.086, 4.323, 20.241], [5.526, 6.948, 20.155], [0.343, 7.032, 23.481], [9.088, 9.137, 20.13], [3.846, 8.099, 19.668], [9.094, 0.624, 23.905], [2.181, 6.914, 19.83], [7.347, 5.557, 22.098], [2.092, 4.443, 22.388], [3.847, 3.033, 21.902], [8.462, 1.901, 13.255], [8.736, 1.2, 15.44], [3.942, 7.077, 13.055], [8.848, 5.375, 16.354], [3.37, 9.135, 17.967], [7.272, 4.19, 18.212], [7.511, 9.719, 15.363], [2.23, 5.412, 18.191], [0.146, 8.29, 12.196], [4.613, 1.717, 13.765], [7.693, 5.706, 14.46], [0.331, 0.228, 15.385], [10.285, 7.304, 15.832], [1.975, 4.154, 20.088], [6.727, 0.146, 13.631], [4.695, 3.155, 15.078], [7.7, 7.815, 15.066], [8.169, 7.328, 12.06], [3.402, 9.199, 15.797], [5.321, 5.128, 14.47], [7.9, 1.732, 17.868]]}, "structure_after_r2SCAN": {"cell_angstrom": [10.5, 10.5, 29.0], "elements": "O O O O O Si Si O Si Si Si Si O O O O O O Si O O O Si O Si Si O Si Si O O O O O O Si O O O O Si O O O O Si Si Si O O O Si Si Si O O O O O O O Si O O O Si O O Si Si O O Hf Hf O Hf Hf O Hf O O O O O Hf O O O O Hf O O Hf Hf Hf Hf Hf O Hf O O Hf Hf O O O O O O O O Hf O O Hf O Hf O O O O O Hf O O Hf O O O O O Hf O O O O Hf O Hf O O O Hf O Dy O O O O O Zr Dy O O Dy Dy Dy O O Zr O O Dy O O", "tags": "111000101010110100111100010011000101110011101011010100111101110001110000212121122211121111122121111122212111222222222221211111122122211121121222111111111111111111111", "positions_angstrom": [[7.214, 0.692, 9.516], [1.299, 7.736, 9.686], [9.675, 6.344, 13.615], [3.056, 2.138, 5.207], [9.836, 2.84, 7.5], [6.588, 8.017, 8.457], [9.723, 7.009, 12.157], [6.633, 6.939, 7.253], [2.773, 8.24, 9.262], [5.746, 5.693, 6.765], [4.677, 5.734, 13.031], [9.728, 3.36, 5.946], [9.26, 9.906, 10.488], [7.126, 2.423, 11.605], [7.892, 8.933, 8.302], [1.072, 0.263, 11.559], [4.562, 0.267, 6.375], [6.863, 2.815, 7.44], [6.684, 7.251, 11.386], [2.181, 2.746, 11.436], [5.233, 0.645, 11.289], [6.512, 7.154, 9.812], [1.737, 2.535, 6.041], [1.404, 1.349, 7.117], [3.181, 6.99, 6.62], [0.876, 6.171, 9.907], [0.522, 5.616, 8.449], [4.098, 9.515, 7.241], [10.227, 9.87, 11.815], [1.196, 8.736, 15.002], [2.936, 9.624, 8.393], [5.341, 8.984, 8.13], [10.031, 4.957, 6.071], [10.129, 2.454, 11.939], [1.696, 6.51, 6.219], [0.845, 1.849, 11.138], [3.541, 8.406, 10.692], [5.452, 10.015, 15.934], [3.284, 7.019, 8.255], [5.412, 4.876, 8.126], [5.18, 0.556, 12.903], [0.605, 1.807, 9.547], [6.083, 5.94, 12.189], [1.871, 3.975, 6.809], [3.819, 4.538, 12.406], [6.883, 3.196, 5.845], [1.199, 4.228, 14.825], [2.268, 4.278, 11.925], [3.531, 8.483, 6.118], [1.37, 4.6, 13.227], [0.426, 2.668, 5.085], [4.238, 8.502, 12.123], [5.512, 3.273, 8.24], [0.095, 1.511, 8.073], [10.093, 6.086, 10.886], [1.127, 5.579, 15.748], [2.018, 5.316, 10.695], [7.624, 3.573, 14.529], [6.562, 4.777, 5.716], [4.055, 9.781, 13.136], [9.544, 10.413, 13.183], [8.46, 10.245, 9.098], [9.449, 0.382, 7.975], [4.343, 6.039, 6.04], [8.344, 2.953, 5.238], [6.316, 1.614, 10.528], [5.456, 2.71, 9.712], [5.835, 8.498, 11.909], [0.892, 5.282, 6.911], [4.426, 1.811, 5.998], [4.299, 2.592, 7.421], [5.72, 2.302, 5.15], [7.197, 1.852, 23.109], [0.203, 2.826, 19.363], [1.944, 0.708, 23.528], [0.459, 8.192, 19.461], [3.696, 1.858, 23.108], [5.317, 9.554, 19.789], [9.082, 0.1, 18.133], [1.941, 5.962, 23.536], [0.194, 3.111, 21.53], [8.944, 8.401, 23.477], [7.325, 6.819, 18.261], [10.331, 6.844, 18.018], [3.75, 2.821, 19.393], [5.449, 0.708, 23.531], [-0.032, 3.158, 15.01], [3.788, 1.307, 18.026], [0.114, 1.384, 17.549], [7.361, 2.873, 19.422], [0.377, 9.49, 18.011], [0.191, 5.637, 21.721], [3.692, 7.112, 23.106], [1.992, 0.335, 18.015], [8.944, 9.769, 21.999], [5.507, 5.558, 18.387], [6.942, 8.416, 19.428], [5.497, 4.282, 19.939], [8.859, 5.487, 18.086], [7.166, 9.764, 17.876], [8.942, 5.96, 23.539], [0.193, 1.854, 23.109], [5.445, 9.773, 22.003], [5.684, 1.827, 19.42], [5.444, 5.964, 23.535], [2.034, 9.523, 19.896], [9.05, 1.612, 19.713], [1.89, 1.739, 19.519], [7.196, 0.386, 21.711], [5.443, 3.15, 23.483], [8.945, 3.146, 23.491], [1.943, 9.775, 22.0], [1.941, 8.403, 23.472], [0.193, 8.363, 21.519], [7.194, 7.109, 23.108], [0.193, 0.39, 21.713], [8.944, 4.519, 22.016], [7.203, 3.109, 21.53], [5.44, 8.404, 23.478], [5.55, 2.322, 16.272], [3.695, 8.364, 21.52], [3.946, 4.15, 17.909], [8.7, 3.06, 16.147], [3.995, 6.711, 17.674], [10.118, 3.883, 17.712], [5.679, 0.812, 17.562], [2.614, 3.543, 15.301], [7.199, 8.358, 21.521], [3.693, 5.636, 21.723], [2.234, 0.501, 15.964], [3.697, 0.39, 21.715], [5.444, 4.524, 22.013], [1.946, 3.149, 23.483], [9.204, 9.468, 16.201], [8.92, 4.387, 19.897], [5.385, 7.017, 19.782], [0.192, 7.111, 23.105], [8.938, 9.202, 19.763], [3.702, 8.152, 19.305], [8.943, 0.703, 23.529], [2.041, 6.975, 19.449], [7.196, 5.636, 21.722], [1.941, 4.522, 22.012], [3.696, 3.112, 21.526], [8.442, 1.957, 13.135], [8.608, 1.225, 15.298], [3.894, 7.175, 13.048], [8.736, 5.444, 16.086], [3.248, 9.206, 17.64], [7.156, 4.222, 17.838], [7.355, 9.741, 15.232], [2.12, 5.462, 17.832], [0.138, 8.329, 12.111], [4.508, 1.835, 13.595], [7.599, 5.74, 14.256], [0.212, 0.269, 15.165], [10.166, 7.38, 15.621], [1.857, 4.212, 19.719], [6.648, 0.241, 13.52], [4.526, 3.225, 14.966], [7.499, 7.855, 14.851], [8.162, 7.399, 11.909], [3.279, 9.237, 15.472], [5.204, 5.221, 14.479], [7.714, 1.74, 17.633]]}, "notes_on_the_results": {"known_limit": "Where our DFT code holds a lanthanide's 4f shell in the core, it uses pslibrary's PAW files with an added f projector. That projector was set by agreement with VASP, so a repeat in VASP isn't wholly independent. "}, "run_times": ["melt and quench of 2 cells with the learned potential PET-MAD, 64 runs (165 atoms): 3,005 to 5,240 s each on 4 vCPUs (AMD EPYC).", "r²SCAN relaxation in our DFT code, 128 runs (165 atoms): 149 to 958 s each on 16 vCPUs (AMD EPYC, Intel Xeon).", "HSE06 single point in our DFT code, 4 runs (165 atoms): 611 to 1,019 s each on 16 vCPUs (AMD EPYC, Intel Xeon)."]}